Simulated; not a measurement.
{"formula": "Cs2AgCuBr4Cl2", "space_group": "I4/mmm", "property": "orbital make-up of the electronic states", "method": {"name": "r²SCAN+U+rVV10 (U = 3 eV on Cu), with Löwdin's projections of the states", "program": "our DFT code", "known_error": "In our tests on eleven compounds of Cr to Ni, VASP's U, which acts on other orbitals than our DFT code's, gave the d states 1 to 9 points more of the valence edge, in one made the lowest empty state another band's, and moved the d states' centre up by up to 0.4 eV and the anion's p down by up to 0.6 in the five where those were compared, while another choice of orbitals often changes a share by 10 to 60% of itself."}, "notes": ["Our DFT code projects the states on free atoms' orbitals, made orthogonal by Löwdin's method, and our own script averages over energy, so counts and shares are approximate.", "A shell's centre is the mean energy of the middle 80% of its filled states, over all its element's atoms, and its marks are the means around their 10% and 90% points. Its count includes its share of the bonds, so a formally empty shell has one too.", "Energies are from the Fermi level, and states are counted down to −12 eV, or −17 for Cs 5p, Br 4p and Cl 3p. A shell may have gaps between its marks, so its centre is a mean and needn't be a level. Weight in a distant band can pull a mark far out, and the centre too.", "The U lowers the filled states of the shell that it acts on and raises the empty ones, so these figures depend on its size.", "Densities of states are of both spins, and are converged to about 5%, except beside narrow peaks and in dips. Those at the Fermi level are averaged over about 0.1 eV, so beside a steep edge they take in its tail.", "The empty d shell of Cs isn't projected on, though those of Ca, Sr and Ba are. So the other atoms' figures take in part of that weight, and can read up to about a fifth higher than they would beside one of those three.", "The rest of the states lies in shells that aren't named, such as most elements' outer s, or in no orbital, as between the atoms. Most metals' empty p shells aren't projected on, so their neighbours' counts and shares take in part of that weight.", "These states are calculated without spin–orbit coupling, which would split Br 4p and Cs 5p."], "caution": "The crystal's structure or ground state is in some doubt; see the notes after the results.", "values": {"filled_shells": {"Cs 5p": {"electrons_per_atom": 6.0, "centre_eV": -6.87, "lower_mark_eV": -7.0, "upper_mark_eV": -6.6}, "Ag 4d": {"electrons_per_atom": 9.6, "centre_eV": -3.43, "lower_mark_eV": -4.7, "upper_mark_eV": -1.4}, "Cu 3d": {"electrons_per_atom": 9.5, "centre_eV": -3.48, "lower_mark_eV": -4.5, "upper_mark_eV": -1.8}, "Br 4p": {"electrons_per_atom": 5.5, "centre_eV": -2.1, "lower_mark_eV": -4.5, "upper_mark_eV": -0.8}, "Cl 3p": {"electrons_per_atom": 5.6, "centre_eV": -2.03, "lower_mark_eV": -4.2, "upper_mark_eV": -1.0}}, "states_at_the_fermi_level_per_eV_per_atom": 0.09, "mean_states_per_eV_per_atom_in_ranges_from_the_fermi_level": {"−1.5 to 0 eV": 0.95, "−0.3 to 0 eV": 0.14, "0 to 0.3 eV": 0.13, "0 to 1.5 eV": 0.13}, "shares_at_the_fermi_level_percent": {"Br 4p": 39, "Cl 3p": 25, "Ag 4d": 17, "Cu 3d": 12, "the rest": 6}, "states_at_the_fermi_level_per_eV_per_atom_of_its_element": {"Ag 4d": 0.16, "Cu 3d": 0.11, "Br 4p": 0.089, "Cl 3p": 0.11}}, "structure": {"cell": {"a": 7.357, "c": 10.781}, "sites": [["Cs", "4d", 0, 0.5, 0.25], ["Ag", "2a", 0, 0, 0], ["Cu", "2b", 0, 0, 0.5], ["Br", "8h", 0.2706, 0.2706, 0], ["Cl", "4e", 0, 0, 0.2241]], "relaxed_in": "r²SCAN+U+rVV10 (U = 3 eV on Cu)", "starting_structure": "a calculated one from the Open Quantum Materials Database"}, "ground_state": {"method": "r²SCAN+U+rVV10", "program": "our DFT code", "energy_above_hull_meV_per_atom": 21, "magnetic_order": "none"}, "notes_on_the_results": {"notes": ["Within 1.5 eV of the Fermi level the density of states, per eV and atom and averaged over about 0.1 eV, is highest (1.96) at −1.40 eV. It stays above half of that from −2.23 to −0.83 eV, which reaches beyond those 1.5 eV. Within 1.5 eV of the Fermi level it is lowest (0.000) at the upper end of that range.", "The remaining notes are on the crystal's structure and ground state.", "The crystal comes out as a metal with its U, which suits insulators: a U favours moments, and an order of charges or orbitals that would open a gap can be missed."]}, "run_times": {"this_property": ["Our DFT code, r²SCAN+U+rVV10 single point with density of states (10 atoms, 7×7×7 k-mesh, 12×12×12 k-mesh for the density of states): 37 s on 16 vCPUs (Intel Xeon)."]}}